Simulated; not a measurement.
{"material": "amorphous Ta₀.₆Nb₀.₄O₁.₅₂N₀.₆₅ on GaN", "family": "amorphous insulators on GaN and silicon carbide", "design": {"channel": "GaN", "host": "Ta", "guest": "Nb", "share": 0.4, "nitrogen": 0.3}, "what": "one cell of amorphous Ta₀.₆Nb₀.₄O₁.₅₂N₀.₆₅", "formula": "Nb12Ta18N20O45", "method": "Quenched from the melt with the learned potential PET-MAD, which also gave the vibrations, and relaxed with its cell in r²SCAN (our DFT code). The gap with vibrations is from one snapshot, so its difference from the gap at rest is noisy. A gap is at Γ. It passes over one filled level for every 20 anions, and up to as many empty ones that are spread over fewer than ten atoms. The optical permittivity is from r²SCAN in VASP.", "check_against_measurements": {"summary": "Barriers for holes were compared with 18 photoemission values from three groups, mostly of simple oxides on GaN. A change of insulator within one group's values was 0.63 eV off, against 1.03 eV for predicting no change, but among the metal oxides alone it was hardly better than predicting no change. Barriers for electrons failed the same check (1.6 eV off, no better than no change), and oxynitrides, the interface's own dipole and the other properties are unchecked.", "properties": {"barrier for holes": {"bar": "missed, with an error in a change of 0.63 eV, where 0.5 was allowed and predicting no change gives 1.03", "least_change_taken_as_resolved": "0.65 eV"}}, "failed": {"barrier for electrons": "an error in a change of 1.63 eV, against a bar of 0.50 and 1.60 for predicting no change"}}, "known_limit": "Against 12 measured cases on GaN and SiC, ten of this method's conduction edges were within about 0.8 eV, as often high as low. MgO's was about 3 eV too low, and that of an oxide of Al and Ti 1.5 eV too high. So a change in the barrier for electrons between insulators was no better than predicting none.", "caveats": ["By our own rule, a cell is partly crystallised if its cations' strongest Bragg peak is over half a perfect crystal's. Glassy ones have 0.15 to 0.4 of it, and some lie between.", "The hybrid's gaps of these glasses can miss those of real films by about 2 eV either way. Silica's is 9.9 eV against a measured 8.9 (Afanas'ev and Stesmans, 2000), and MgO's barriers on GaN are 2.3 eV for holes and 0.1 for electrons, against a measured 1.2 and 2.8 (Supardan and colleagues, 2019)."], "quench_ps": 14.1, "partly_crystallised": false, "density_g_cm3": 6.348, "optical_permittivity_zz": 5.393, "gap_ev": {"r2scan": 2.715, "hse06": 3.509, "dielectric_dependent_pbe0": 3.768, "dielectric_dependent_pbe0_with_vibrations": 3.571}, "cations": {"Nb": {"anions_around": 5.333, "median_bond_angstrom": 1.978}, "Ta": {"anions_around": 5.444, "median_bond_angstrom": 1.981}}, "largest_force_left_ev_angstrom": 0.044, "structure_from_learned_potential": {"lattice_angstrom": [[11.199, 0.0, 0.0], [0.0, 11.199, 0.0], [0.0, 0.0, 11.199]], "sites_fractional": [["O", 0.9131, 0.728, 0.1058], ["Nb", 0.7308, 0.5555, 0.5846], ["O", 0.326, 0.4411, 0.6678], ["N", 0.4367, 0.5998, 0.1658], ["Ta", 0.7827, 0.0929, 0.6926], ["O", 0.2964, 0.1055, 0.1281], ["N", 0.6237, 0.7061, 0.6671], ["O", 0.2698, 0.5054, 0.4405], ["O", 0.6995, 0.1383, 0.5445], ["O", 0.6672, 0.2376, 0.7418], ["O", 0.3378, 0.2947, 0.322], ["N", 0.0444, 0.4438, 0.0159], ["O", 0.4551, 0.8539, 0.7871], ["Ta", 0.4052, 0.53, 0.5525], ["Nb", 0.1198, 0.9366, 0.8505], ["Ta", 0.7439, 0.4194, 0.3201], ["O", 0.0282, 0.9297, 0.9998], ["Ta", 0.542, 0.4601, 0.0558], ["O", 0.1195, 0.3099, 0.2255], ["N", 0.0939, 0.7096, 0.5496], ["Ta", 0.6601, 0.1908, 0.9229], ["Ta", 0.3205, 0.9207, 0.104], ["Ta", 0.5501, 0.8571, 0.6424], ["O", 0.3648, 0.6812, 0.5966], ["O", 0.1941, 0.2134, 0.6119], ["O", 0.3822, 0.1154, 0.7456], ["O", 0.2505, 0.3212, 0.8514], ["N", 0.8697, 0.8405, 0.3618], ["N", 0.7325, 0.5873, 0.3922], ["O", 0.4109, 0.3776, 0.1202], ["Ta", 0.3738, 0.6712, 0.0255], ["Nb", 0.1388, 0.4554, 0.8804], ["O", 0.5977, 0.3527, 0.942], ["Ta", 0.3142, 0.2679, 0.7019], ["O", 0.6925, 0.7207, 0.1959], ["O", 0.1441, 0.101, 0.3284], ["Ta", 0.4221, 0.0035, 0.8596], ["O", 0.2408, 0.7745, 0.0929], ["O", 0.5102, 0.7693, 0.3571], ["O", 0.1992, 0.5246, 0.2325], ["O", 0.7887, 0.9441, 0.0761], ["N", 0.9943, 0.6018, 0.2958], ["Ta", 0.2423, 0.8211, 0.5437], ["O", 0.0445, 0.4794, 0.5037], ["N", 0.5205, 0.6011, 0.9408], ["N", 0.0814, 0.0639, 0.7619], ["Ta", 0.0137, 0.7119, 0.7039], ["Nb", 0.3047, 0.1194, 0.2908], ["Ta", 0.6235, 0.2972, 0.575], ["O", 0.79, 0.092, 0.867], ["O", 0.0471, 0.3926, 0.7436], ["O", 0.6434, 0.3123, 0.3997], ["O", 0.4748, 0.5127, 0.3779], ["Nb", 0.6497, 0.6535, 0.8309], ["Ta", 0.0393, 0.4498, 0.1861], ["N", 0.8011, 0.4011, 0.5673], ["Nb", 0.5749, 0.6441, 0.2821], ["O", 0.4067, 0.8994, 0.5452], ["Ta", 0.9712, 0.3565, 0.5943], ["Nb", 0.515, 0.9594, 0.3664], ["O", 0.1755, 0.825, 0.7246], ["N", 0.8903, 0.9959, 0.5829], ["Ta", 0.9984, 0.2046, 0.3053], ["O", 0.9494, 0.1273, 0.1523], ["Nb", 0.8851, 0.8394, 0.991], ["O", 0.8714, 0.6555, 0.637], ["Nb", 0.7869, 0.0813, 0.176], ["Nb", 0.8528, 0.7042, 0.2768], ["Ta", 0.1254, 0.6076, 0.4148], ["N", 0.365, 0.9461, 0.2696], ["N", 0.0101, 0.2288, 0.4808], ["N", 0.8998, 0.3634, 0.2664], ["O", 0.7528, 0.7596, 0.9072], ["Nb", 0.7893, 0.9778, 0.4314], ["O", 0.9111, 0.2076, 0.683], ["N", 0.6573, 0.469, 0.182], ["Ta", 0.046, 0.087, 0.5948], ["N", 0.5363, 0.0875, 0.9509], ["N", 0.2718, 0.9776, 0.9343], ["O", 0.7164, 0.2045, 0.0884], ["O", 0.4617, 0.2693, 0.5963], ["Nb", 0.3484, 0.4498, 0.271], ["O", 0.4494, 0.8399, 0.0333], ["N", 0.8498, 0.1086, 0.3441], ["O", 0.7339, 0.5278, 0.7806], ["O", 0.4463, 0.1074, 0.4021], ["O", 0.6354, 0.9055, 0.4958], ["O", 0.6484, 0.9721, 0.7151], ["O", 0.2394, 0.749, 0.3917], ["O", 0.0771, 0.6051, 0.8081], ["O", 0.9593, 0.8318, 0.816], ["O", 0.1545, 0.9672, 0.5307], ["N", 0.5739, 0.4794, 0.5887], ["N", 0.6553, 0.0004, 0.2838], ["O", 0.2675, 0.565, 0.9497]]}, "structure_after_r2scan": {"lattice_angstrom": [[10.906, 0.028, -0.0], [0.028, 11.467, -0.156], [-0.0, -0.156, 11.238]], "sites_fractional": [["O", 0.9317, 0.7489, 0.1175], ["Nb", 0.7424, 0.5534, 0.5836], ["O", 0.3182, 0.462, 0.6814], ["N", 0.4378, 0.5942, 0.1704], ["Ta", 0.774, 0.0998, 0.6899], ["O", 0.3254, 0.105, 0.1235], ["N", 0.6315, 0.7068, 0.6787], ["O", 0.2744, 0.4971, 0.4446], ["O", 0.6903, 0.1428, 0.5442], ["O", 0.6588, 0.2415, 0.7398], ["O", 0.3436, 0.291, 0.3192], ["N", 0.0354, 0.4457, 0.0202], ["O", 0.4476, 0.8717, 0.7755], ["Ta", 0.4087, 0.531, 0.5599], ["Nb", 0.1188, 0.9458, 0.8455], ["Ta", 0.7442, 0.4184, 0.3289], ["O", 0.025, 0.9456, 0.9954], ["Ta", 0.5466, 0.4616, 0.0595], ["O", 0.1186, 0.2975, 0.2145], ["N", 0.1068, 0.6923, 0.5597], ["Ta", 0.656, 0.1963, 0.9263], ["Ta", 0.3363, 0.922, 0.0914], ["Ta", 0.5547, 0.8505, 0.6421], ["O", 0.3802, 0.6854, 0.5908], ["O", 0.1646, 0.2508, 0.6197], ["O", 0.3661, 0.1383, 0.7306], ["O", 0.2469, 0.3329, 0.8561], ["N", 0.8754, 0.8318, 0.3687], ["N", 0.7333, 0.5849, 0.3986], ["O", 0.4161, 0.3755, 0.1214], ["Ta", 0.3785, 0.6687, 0.0316], ["Nb", 0.1311, 0.4642, 0.8863], ["O", 0.6042, 0.3574, 0.9419], ["Ta", 0.302, 0.2915, 0.7012], ["O", 0.6987, 0.7107, 0.1977], ["O", 0.1438, 0.0949, 0.3122], ["Ta", 0.4129, 0.0243, 0.8362], ["O", 0.2443, 0.7855, 0.0813], ["O", 0.5084, 0.7668, 0.3559], ["O", 0.2008, 0.5094, 0.2389], ["O", 0.7762, 0.9431, 0.0691], ["N", 0.9935, 0.589, 0.297], ["Ta", 0.2396, 0.8172, 0.5373], ["O", 0.0456, 0.4667, 0.4994], ["N", 0.5259, 0.5982, 0.9461], ["N", 0.0903, 0.0651, 0.751], ["Ta", 0.0206, 0.714, 0.7122], ["Nb", 0.3087, 0.1203, 0.2844], ["Ta", 0.6218, 0.3036, 0.5755], ["O", 0.7886, 0.1055, 0.8645], ["O", 0.0363, 0.4073, 0.7476], ["O", 0.6385, 0.3126, 0.4005], ["O", 0.4811, 0.5128, 0.3822], ["Nb", 0.6601, 0.6453, 0.8353], ["Ta", 0.0381, 0.4377, 0.189], ["N", 0.8046, 0.397, 0.5641], ["Nb", 0.5777, 0.6407, 0.289], ["O", 0.4048, 0.8949, 0.5396], ["Ta", 0.9825, 0.3467, 0.5939], ["Nb", 0.5011, 0.9545, 0.3741], ["O", 0.1755, 0.8285, 0.7204], ["N", 0.8855, 0.998, 0.5817], ["Ta", 0.995, 0.1958, 0.2963], ["O", 0.9341, 0.1223, 0.1474], ["Nb", 0.8902, 0.8438, 0.9953], ["O", 0.8768, 0.6551, 0.6413], ["Nb", 0.7684, 0.0732, 0.1774], ["Nb", 0.8608, 0.7026, 0.2737], ["Ta", 0.1271, 0.595, 0.4177], ["N", 0.3637, 0.9435, 0.2639], ["N", 0.0053, 0.216, 0.4727], ["N", 0.8979, 0.3544, 0.2697], ["O", 0.7703, 0.743, 0.9169], ["Nb", 0.789, 0.9688, 0.428], ["O", 0.9136, 0.2052, 0.6808], ["N", 0.6617, 0.4673, 0.1881], ["Ta", 0.04, 0.0828, 0.5856], ["N", 0.5287, 0.0916, 0.9379], ["N", 0.2759, 0.9833, 0.9293], ["O", 0.6959, 0.1969, 0.095], ["O", 0.4504, 0.2936, 0.5903], ["Nb", 0.3568, 0.4427, 0.274], ["O", 0.4657, 0.8299, 0.0367], ["N", 0.8512, 0.0929, 0.3406], ["O", 0.7444, 0.5219, 0.7832], ["O", 0.4334, 0.1012, 0.4131], ["O", 0.6353, 0.8983, 0.4957], ["O", 0.652, 0.9715, 0.7113], ["O", 0.2323, 0.7386, 0.3886], ["O", 0.0731, 0.6162, 0.8256], ["O", 0.9595, 0.8399, 0.815], ["O", 0.1495, 0.9598, 0.521], ["N", 0.5792, 0.4835, 0.5964], ["N", 0.6479, 0.9957, 0.2892], ["O", 0.2662, 0.5656, 0.9585]]}, "run_times": ["r²SCAN and HSE06 on the channel's crystal in our DFT code (4 atoms): 11 s on 16 vCPUs (Intel Xeon).", "melt, quench and vibrations of the glass with PET-MAD, 6 runs (95 atoms): 1,783 to 2,959 s each on 4 vCPUs (AMD EPYC).", "r²SCAN relaxation of the glass in our DFT code, 6 runs (95 atoms): 259 to 1,347 s each on 16 vCPUs (Intel Xeon).", "levels of the glass in our DFT code, once with HSE06 and twice with dielectric-dependent PBE0, 6 runs (95 atoms): 275 to 413 s each on 16 vCPUs (Intel Xeon).", "melt and quench of the insulator on the channel with PET-MAD, 10 runs (287 atoms): 957 to 2,280 s each on 16 vCPUs (AMD EPYC, Intel Xeon).", "r²SCAN relaxation of the stack in our DFT code, 10 runs (377 atoms): 342 to 1,362 s each on 16 vCPUs (Intel Xeon)."]}